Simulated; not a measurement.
{"subject": "A step of wet etching: the Y–O bond of Y(OH)₂(H₂O)–OY(OH)₂(H₂O), attacked in water by HF, with 3 further water molecules", "context": "The cluster is a free molecule that stands for one site of Y₂O₃, with no lattice to hold it. A metal starts with at most four neighbours here, fewer than it has in many solids, and so may react far more easily than its film. Its levels include its uptake of water, which is taken to be fast, so they aren't like for like with a nonmetal's. It can take up only the case's own few waters, which it shares with any second metal, so it may still have too few. The etchant is met in dilute HF. Clusters and etchants are crossed systematically, so this needn't be a workable etch, and one step's rate isn't a film's etch rate.", "cluster_smiles": "[OH][Y]([OH])(<-[OH2])[O:2][Y:1]([OH])([OH])<-[OH2]", "etchant_smiles": "[FH:3]", "numbered_atoms": "1 is the centre, 2 leaves it, and 3 or an atom like it attacks. Protons on N, O, S and halogens are free to move, so the names are of the starting forms.", "total_charge": 0, "method": {"search": "A learned potential (OrbMol-v2), with a correction for the solvent that we fitted to DFT, searched at random for the complexes, intermediates and saddles, with protons passing directly or by way of the other molecules. It kept only paths on which the named etchant breaks the named bond, though a water may bind the centre too, and which leave the cluster's other bonds whole. So an attack by another of the molecules, on another bond or on a capping group may be faster. It also left out structures with a further bridge to a metal, which can be much lower. Most of that search ran on a quicker network that we taught to copy the potential, which then refined the lowest. A second search tried more of the waters on each metal, and other ways of sharing them and their protons, at the minima and saddles of the likelier paths, and a third did so again at those that then seemed to decide the barrier. DFT converged those that seemed clearly lower, and ωB97M-V chose among them. B3LYP-D4 binds each of a metal's ligands about 10 kJ/mol more weakly than ωB97M-V. That, and its liking for H₃O⁺, were then allowed for in choosing those forms, the paths and the side wells. All structures are closed shells, so no path by way of radicals, or of the solid's own electrons and holes, was searched.", "structures_and_vibrations": "B3LYP-D4 in PySCF, in a C-PCM continuum of water with SMD's radii (but at least 2 Å for metals), then converged the lowest candidates, followed each saddle downhill to both its ends by relaxations in short steps, and gave the vibrations, by differences of its forces. Its basis is def2-SVP on H to F, and def2-TZVP on heavier atoms without the main groups' f functions, with diffuse functions on N, chalcogens and halogens. Every structure, vibration and energy here is from DFT or beyond. ", "energies": "Final energies are single points by PySCF, in the def2-TZVPD basis with density fitting, in SMD's continuum of water at 25 °C, with SMD18's radii for Br and I and at least 2 Å for each metal. Elements past Kr have def2's scalar-relativistic core potentials, and there is no other relativity, no spin–orbit coupling and no counterpoise correction. The second continuum is C-PCM, with 1.2 times the van der Waals radii (1.32 Å for H, and at least 2.4 Å for metals) and no surface tensions. The values in a vacuum are on the same structures. There most ions with two or more negative charges don't bind their last electrons, which only the basis holds in. CCSD(T) is a composite estimate of its basis limit in a vacuum, with ωB97M-V's solvation energy added: Hartree–Fock in quadruple zeta, MP2's correlation extrapolated from triple and quadruple zeta (both by PySCF), and Psi4's DLPNO-CCSD(T) less its local MP2 in triple zeta, with its normal cut-offs, but for a tight one on pairs and looser ones on triples. The bases are jun-cc-pV(n+d)Z for H, B to F and Al to Cl, cc-pwCVnZ for the d block, and aug-cc-pwCVnZ less its highest diffuse shell for the heavier p block, with core potentials from Cu on. The d block's outer cores and the heavier p block's d shells are correlated, and other cores are frozen. On 14 small reactions of ours, the local approximation was 0.014 eV (0.6% of their mean size) from canonical CCSD(T) on average, and at most 0.04 eV (3%), and bound every complex a little too weakly.", "charges_and_bond_orders": "Charges, Wiberg's bond orders (both in intrinsic atomic orbitals) and frontier levels are ωB97M-V's in SMD. Atoms are numbered by their lines in that point's own structure, and angles are in degrees.", "free_energies": "A free energy adds to each method's energy the zero-point and thermal terms of a rigid rotor and harmonic oscillator, with Grimme's free-rotor entropy for soft modes, at 1 mol/L. Each state is the lowest arrangement that was found for it, with no symmetry number or entropy of conformers, so values are for one bond. Changes of conformer and of hydrogen bonds, the moves of protons away from an intermediate's centre or within the reactants' and products' complexes, and a metal's uptake of water are all taken to be fast.", "barriers_and_rates": "The barrier is the largest rise in free energy along the path, from the separate reactants, their complex, or any intermediate that is reached before that rise's top. B3LYP-D4, with estimated thermal terms, judges which minima off the path are so reached. But where such a minimum seemed deep enough to raise the barrier, and its way in lay within about 30 kJ/mol of that top, ωB97M-V at 25 °C settles it for all methods. Every method's barrier is along the path that is lowest by ωB97M-V, which needn't be its own lowest. Rates are Eyring's, with no tunnelling or recrossing. The continuum is that of pure water at 25 °C at every temperature, which is a rough stand-in for a hot or concentrated bath, and its own entropy is counted in the energy. Bringing molecules together costs a gas's entropy here, so a barrier from the separate reactants probably grows too fast with temperature, by roughly 15 kJ/mol in 100 K, and these rates give no reliable activation energy."}, "known_errors": "These calculations missed their check against measurements, in every method. On 31 measured rates of molecules in water, ωB97M-V's barriers are 13 kJ/mol (17%) off on average, which is over a hundredfold in rate. It orders 49 of 53 clearly different pairs of molecules' rates rightly, but its differences are about as far off as the measured ones are large. Against 19 etch rates of Si, Ge and their compounds, each taken as one site's barrier, it's 27 kJ/mol (30%) off, and orders only 16 of 21 clear pairs rightly, so it doesn't predict selectivities. Its 22 activation energies are 30 kJ/mol (51%) too low on average. No molecule tested an oxidation, fluoride's attack on Si, or any bond of Si or Ge but Si–O, and nothing tested HfO₂, ZrO₂, a low-k film or any III–V compound but AlN. For metals, ωB97M-V's barriers are 15 kJ/mol (29%) too low on average for eight exchanges on dissolved Al and Ga. Against nine etch rates of metals' oxides they are 44 (54%) too low, and order only 8 of 14 clear pairs rightly. In our own tests, three new searches in place of the one, with an earlier and less thorough way of following them up, moved 102 barriers by 4 kJ/mol (6%) on average, 13 of them by over 10, and by at most 26. Converging and vibrating the structures again in a triple-zeta basis on every atom moved 21 smaller cases' barriers by 1.2 kJ/mol (1.4%) on average, and by at most 4. The forces leave out the grid's response. Adding it, on a finer grid, moved 34 structures' free energies by 0.3 kJ/mol on average (0.4% of a typical barrier), and by at most 3.", "separate_reactants": {"about": "The zero of every level is the cluster alone at 1 mol/L, and the etchant together with its waters at 1 mol/L, each in the continuum. The cluster's form has OH(Y) and OH(Y)(Y) in place of the named form's O(Y)(Y) and OH₂(Y), since none was found that is clearly lower by ωB97M-V. Its metal has taken up no more water there, so the other levels include any that it then binds.", "cluster": {"centre": "Y6", "centre's_charge": 1.62, "centre's_neighbours": [{"atoms": "Y6–O5", "group": "OH(Y), which leaves", "length_ang": 2.226, "bond_order": 0.5, "charge": -0.84, "hydrogen_bonds_accepted": 0}, {"atoms": "Y6–O7", "group": "OH", "length_ang": 2.124, "bond_order": 0.77, "charge": -0.94, "hydrogen_bonds_accepted": 0, "angle_from_the_leaving_atom": 111}, {"atoms": "Y6–O8", "group": "OH₂", "length_ang": 2.311, "bond_order": 0.38, "charge": -0.75, "hydrogen_bonds_accepted": 0, "angle_from_the_leaving_atom": 98}, {"atoms": "Y6–O9", "group": "OH", "length_ang": 2.131, "bond_order": 0.74, "charge": -0.95, "hydrogen_bonds_accepted": 0, "angle_from_the_leaving_atom": 109}], "highest_filled_eV": -10.393, "lowest_empty_eV": 0.466, "imaginary_modes_counted_as_real_per_cm": ["24i"]}, "etchant_with_its_waters": {"molecules": "HF + 3 H₂O", "highest_filled_eV": -11.694}}, "mechanism": "binding first: the metal takes a new group, beside its waters or in place of one, and the bond breaks afterwards", "lowest_path_found": [{"point": "the reactants' complex", "molecules": "Y₂H₁₅O₁₀⁺ + F⁻", "free_energy_at_25_C_kJ_per_mol": {"ωB97M-V": -102.7, "PBE0-D3(BJ)": -83.1, "r²SCAN-D4": -100.2, "LC-ωPBE-D3(BJ)": -95.0, "ωB97M-V in C-PCM": -145.7}, "energy_without_thermal_terms_by_ωB97M-V_kJ_per_mol": -187.5, "centre": "Y6", "centre's_charge": 1.48, "centre's_neighbours": [{"atoms": "Y6–O5", "group": "OH(Y), which leaves", "length_ang": 2.253, "bond_order": 0.46, "charge": -0.84, "hydrogen_bonds_accepted": 0}, {"atoms": "Y6–O7", "group": "OH₂", "length_ang": 2.361, "bond_order": 0.34, "charge": -0.75, "hydrogen_bonds_accepted": 0, "angle_from_the_leaving_atom": 80}, {"atoms": "Y6–O8", "group": "OH", "length_ang": 2.194, "bond_order": 0.57, "charge": -0.93, "hydrogen_bonds_accepted": 1, "angle_from_the_leaving_atom": 112}, {"atoms": "Y6–O9", "group": "OH", "length_ang": 2.108, "bond_order": 0.84, "charge": -0.89, "hydrogen_bonds_accepted": 0, "angle_from_the_leaving_atom": 130}, {"atoms": "Y6–O11", "group": "OH₂", "length_ang": 2.37, "bond_order": 0.34, "charge": -0.73, "hydrogen_bonds_accepted": 0, "angle_from_the_leaving_atom": 83}]}, {"point": "saddle 1", "what": "Between the two ends of its descents, Y6–F10 forms.", "unstable_mode_per_cm": "101i", "that_mode_mostly_changes": ["Y6–F10"], "free_energy_at_25_C_kJ_per_mol": {"ωB97M-V": -85.1, "PBE0-D3(BJ)": -64.5, "r²SCAN-D4": -83.3, "LC-ωPBE-D3(BJ)": -77.2, "ωB97M-V in C-PCM": -126.0}, "energy_without_thermal_terms_by_ωB97M-V_kJ_per_mol": -166.3, "centre": "Y6", "centre's_charge": 1.5, "centre's_neighbours": [{"atoms": "Y6–O5", "group": "OH(Y), which leaves", "length_ang": 2.251, "bond_order": 0.47, "charge": -0.84, "hydrogen_bonds_accepted": 0}, {"atoms": "Y6–O7", "group": "OH₂", "length_ang": 2.373, "bond_order": 0.34, "charge": -0.74, "hydrogen_bonds_accepted": 0, "angle_from_the_leaving_atom": 78}, {"atoms": "Y6–O8", "group": "OH", "length_ang": 2.191, "bond_order": 0.57, "charge": -0.92, "hydrogen_bonds_accepted": 1, "angle_from_the_leaving_atom": 114}, {"atoms": "Y6–O9", "group": "OH", "length_ang": 2.157, "bond_order": 0.72, "charge": -0.95, "hydrogen_bonds_accepted": 0, "angle_from_the_leaving_atom": 127}, {"atoms": "Y6–F10", "group": "F", "length_ang": 3.026, "bond_order": 0.1, "charge": -0.7, "hydrogen_bonds_accepted": 2, "angle_from_the_leaving_atom": 73}, {"atoms": "Y6–O11", "group": "OH₂", "length_ang": 2.393, "bond_order": 0.32, "charge": -0.75, "hydrogen_bonds_accepted": 0, "angle_from_the_leaving_atom": 89}], "other_imaginary_modes_counted_as_real_per_cm": ["53i"]}, {"point": "intermediate 1", "what": "an intermediate with the bond whole, and a new group other than water on the metal", "molecules": "Y₂H₁₅O₁₀F", "free_energy_at_25_C_kJ_per_mol": {"ωB97M-V": -132.6, "PBE0-D3(BJ)": -106.9, "r²SCAN-D4": -129.6, "LC-ωPBE-D3(BJ)": -122.6, "ωB97M-V in C-PCM": -185.4}, "energy_without_thermal_terms_by_ωB97M-V_kJ_per_mol": -210.2, "centre": "Y6", "centre's_charge": 1.45, "centre's_neighbours": [{"atoms": "Y6–O5", "group": "OH(Y), which leaves", "length_ang": 2.322, "bond_order": 0.39, "charge": -0.85, "hydrogen_bonds_accepted": 0}, {"atoms": "Y6–O7", "group": "OH", "length_ang": 2.236, "bond_order": 0.54, "charge": -0.92, "hydrogen_bonds_accepted": 1, "angle_from_the_leaving_atom": 79}, {"atoms": "Y6–O8", "group": "OH₂", "length_ang": 2.423, "bond_order": 0.29, "charge": -0.75, "hydrogen_bonds_accepted": 0, "angle_from_the_leaving_atom": 76}, {"atoms": "Y6–O9", "group": "OH", "length_ang": 2.24, "bond_order": 0.52, "charge": -0.91, "hydrogen_bonds_accepted": 1, "angle_from_the_leaving_atom": 111}, {"atoms": "Y6–F10", "group": "F", "length_ang": 2.135, "bond_order": 0.59, "charge": -0.66, "hydrogen_bonds_accepted": 0, "angle_from_the_leaving_atom": 153}, {"atoms": "Y6–O11", "group": "OH₂", "length_ang": 2.457, "bond_order": 0.28, "charge": -0.7, "hydrogen_bonds_accepted": 0, "angle_from_the_leaving_atom": 78}], "imaginary_modes_counted_as_real_per_cm": ["10i"]}, {"point": "saddle 2", "what": "Between the two ends of its descents, Y6–O5 breaks.", "unstable_mode_per_cm": "108i", "that_mode_mostly_changes": ["O5–Y6"], "free_energy_at_25_C_kJ_per_mol": {"ωB97M-V": -88.8, "PBE0-D3(BJ)": -73.6, "r²SCAN-D4": -93.7, "LC-ωPBE-D3(BJ)": -83.5, "ωB97M-V in C-PCM": -125.7}, "energy_without_thermal_terms_by_ωB97M-V_kJ_per_mol": -177.9, "centre": "Y6", "centre's_charge": 1.53, "centre's_neighbours": [{"atoms": "Y6–O5", "group": "OH(Y), which leaves", "length_ang": 3.145, "bond_order": 0.08, "charge": -0.86, "hydrogen_bonds_accepted": 1}, {"atoms": "Y6–Y2", "group": "Y(O)(O)(O)(O)(O)(O)", "length_ang": 4.005, "bond_order": 0, "charge": 1.42, "angle_from_the_leaving_atom": 34}, {"atoms": "Y6–O7", "group": "OH", "length_ang": 2.203, "bond_order": 0.57, "charge": -0.91, "hydrogen_bonds_accepted": 1, "angle_from_the_leaving_atom": 72}, {"atoms": "Y6–O8", "group": "OH₂", "length_ang": 2.375, "bond_order": 0.32, "charge": -0.76, "hydrogen_bonds_accepted": 0, "angle_from_the_leaving_atom": 75}, {"atoms": "Y6–O9", "group": "OH", "length_ang": 2.215, "bond_order": 0.55, "charge": -0.91, "hydrogen_bonds_accepted": 1, "angle_from_the_leaving_atom": 110}, {"atoms": "Y6–F10", "group": "F", "length_ang": 2.094, "bond_order": 0.66, "charge": -0.63, "hydrogen_bonds_accepted": 0, "angle_from_the_leaving_atom": 146}, {"atoms": "Y6–O11", "group": "OH₂", "length_ang": 2.409, "bond_order": 0.3, "charge": -0.76, "hydrogen_bonds_accepted": 0, "angle_from_the_leaving_atom": 52}]}, {"point": "the products' complex", "molecules": "YH₈O₅F + YH₇O₅", "free_energy_at_25_C_kJ_per_mol": {"ωB97M-V": -102.1, "PBE0-D3(BJ)": -90.6, "r²SCAN-D4": -108.6, "LC-ωPBE-D3(BJ)": -99.0, "ωB97M-V in C-PCM": -137.9}, "energy_without_thermal_terms_by_ωB97M-V_kJ_per_mol": -183.1, "centre": "Y6", "centre's_charge": 1.49, "centre's_neighbours": [{"atoms": "Y6–O5", "group": "OH(Y), which leaves", "length_ang": 4.194, "bond_order": 0, "charge": -0.91, "hydrogen_bonds_accepted": 1}, {"atoms": "Y6–O7", "group": "OH₂", "length_ang": 2.392, "bond_order": 0.31, "charge": -0.75, "hydrogen_bonds_accepted": 0}, {"atoms": "Y6–O8", "group": "OH", "length_ang": 2.228, "bond_order": 0.54, "charge": -0.89, "hydrogen_bonds_accepted": 1}, {"atoms": "Y6–O9", "group": "OH", "length_ang": 2.228, "bond_order": 0.53, "charge": -0.9, "hydrogen_bonds_accepted": 1}, {"atoms": "Y6–F10", "group": "F", "length_ang": 2.123, "bond_order": 0.6, "charge": -0.65, "hydrogen_bonds_accepted": 0}, {"atoms": "Y6–O11", "group": "OH₂", "length_ang": 2.403, "bond_order": 0.3, "charge": -0.76, "hydrogen_bonds_accepted": 0}, {"atoms": "Y6–O12", "group": "OH₂", "length_ang": 2.464, "bond_order": 0.27, "charge": -0.7, "hydrogen_bonds_accepted": 0}], "imaginary_modes_counted_as_real_per_cm": ["68i"]}], "barrier": {"at_25_C_kJ_per_mol": {"ωB97M-V": 43.8, "PBE0-D3(BJ)": 33.3, "r²SCAN-D4": 35.9, "LC-ωPBE-D3(BJ)": 39.2, "ωB97M-V in C-PCM": 59.8}, "range_over_the_methods_kJ_per_mol": 26.5, "that_range_as_percent_of_ωB97M-V's_barrier": 60, "by_ωB97M-V_it_runs": "from intermediate 1 to saddle 2", "its_parts_by_ωB97M-V_kJ_per_mol": {"energy_in_a_vacuum": 36.3, "the_continuum": -4.0, "zero_point_energy": 2.6, "thermal_enthalpy": -6.5, "minus_T_times_entropy": 15.5}, "the_same_rise_by_the_structures'_B3LYP-D4_kJ_per_mol": 36.6}, "rates": [{"celsius": 25, "barrier_by_ωB97M-V_kJ_per_mol": 43.8, "log10_of_the_rate_per_second_with_1_mol_per_L_of_etchant": {"ωB97M-V": 5.1, "PBE0-D3(BJ)": 7.0, "r²SCAN-D4": 6.5, "LC-ωPBE-D3(BJ)": 5.9, "ωB97M-V in C-PCM": 2.3}}, {"celsius": 80, "barrier_by_ωB97M-V_kJ_per_mol": 46.4, "log10_of_the_rate_per_second_with_1_mol_per_L_of_etchant": {"ωB97M-V": 6.0, "PBE0-D3(BJ)": 7.6, "r²SCAN-D4": 7.2, "LC-ωPBE-D3(BJ)": 6.7, "ωB97M-V in C-PCM": 3.7}}], "net_reaction": {"about": "That bond's reaction with the neutral reagent, between separate molecules in the continuum with no explicit water, each at 1 mol/L but for water, which is pure. The form of [OH][Y]([OH])(<-[OH2])[O][Y]([OH])([OH])<-[OH2] that is used has OH(Y) and OH(Y)(Y) in place of the named form's O(Y)(Y) and OH₂(Y), since none was found that is clearly lower by ωB97M-V. Against eight measured equilibria, ωB97M-V's net reactions are 28 kJ/mol (109%) too favourable for the four in which HF replaces a borate's OH, and 6 (47%) off on average for the rest. Against the NBS tables (Wagman et al., J. Phys. Chem. Ref. Data 11, Suppl. 2, 1982), ωB97M-V in SMD hydrates a lone HF 14 kJ/mol (43%) too weakly, and a water 4 kJ/mol (16%) too strongly, which by itself makes the side with HF too high.", "smiles": "F + [OH][Y]([OH])(<-[OH2])[O][Y]([OH])([OH])<-[OH2] >> [OH][Y]([OH])(<-[OH2])[F] + [OH][Y]([OH])([OH])<-[OH2]", "free_energy_at_25_C_kJ_per_mol": {"ωB97M-V": -29.6, "PBE0-D3(BJ)": -22.9, "r²SCAN-D4": -26.9, "LC-ωPBE-D3(BJ)": -28.8, "CCSD(T)": -27.9, "ωB97M-V in C-PCM": -15.6}, "energy_without_thermal_terms_by_ωB97M-V_kJ_per_mol": -16.9}, "other_saddles_or_held_points": {"about": "These are the structures' own B3LYP-D4 energies, with no thermal terms, above the reactants' complex. None is on the paths above.", "list": [{"between": ["the products' complex", "an intermediate with the bond whole, and a new group other than water on the metal"], "is_a_saddle": true, "energy_kJ_per_mol": 14.2, "changing_bonds_ang": ["O–Y 3.22"]}, {"between": ["intermediate 1", "an intermediate with the bond whole, and a new group other than water on the metal"], "is_a_saddle": true, "energy_kJ_per_mol": 23.3, "changing_bonds_ang": ["O–H 1.20", "O–H 1.22"]}]}, "starts_in_the_search": 10163, "series": ["M(OH)₂(H₂O)–OM(OH)₂(H₂O), in which what changes is the element M", "Y(OH)₂(H₂O)–OY(OH)₂(H₂O) with each etchant"], "structures_ang": {"the separate cluster": ["O 2.462 2.330 1.285", "Y 1.406 0.470 1.296", "O 2.403 -1.088 2.382", "O -0.642 0.693 2.077", "O 0.980 -0.240 -0.800", "Y -1.080 -0.512 -1.600", "O -1.293 -2.399 -2.552", "O -2.215 -0.353 0.407", "O -1.577 1.175 -2.803", "H 3.329 2.577 1.630", "H 3.303 -1.110 2.731", "H -1.615 0.081 1.150", "H -0.979 1.528 2.429", "H -1.569 -2.657 -3.440", "H -2.640 -1.133 0.794", "H 1.728 -0.575 -1.316", "H -2.001 1.212 -3.670"], "the reactants' complex": ["O -0.765 2.417 0.196", "Y -0.968 0.478 1.264", "O -0.947 -1.871 1.902", "O -3.388 0.294 1.230", "O 1.244 0.084 0.952", "Y 2.058 0.160 -1.147", "O 1.565 2.447 -0.825", "O 0.464 0.117 -2.653", "O 4.043 0.344 -1.834", "F -0.433 -2.985 -0.334", "O 1.877 -2.198 -0.997", "O -1.381 -0.574 -0.879", "O -1.110 1.112 3.280", "H -0.985 3.240 0.652", "H -0.755 -2.420 1.080", "H -3.853 0.254 0.379", "H -3.921 0.873 1.797", "H 1.575 3.011 -1.612", "H 0.269 0.890 -3.200", "H 1.627 -0.586 1.535", "H 4.986 0.431 -2.002", "H 0.610 2.514 -0.422", "H 0.963 -2.558 -0.741", "H 2.189 -2.734 -1.741", "H -1.125 -1.527 -0.774", "H -0.775 -0.247 -1.613", "H -1.312 1.271 4.207", "H -1.750 -2.240 2.299"], "saddle 1": ["O -0.682 2.571 0.504", "Y -1.139 0.520 1.238", "O -1.352 -1.879 1.142", "O -3.568 0.704 1.194", "O 1.083 0.052 1.031", "Y 1.895 -0.136 -1.060", "O 1.385 2.179 -0.950", "O 0.347 -0.333 -2.598", "O 3.850 0.472 -1.741", "F 0.393 -2.695 -0.463", "O 2.816 -2.265 -0.471", "O -1.719 0.132 -1.082", "O -1.288 0.688 3.345", "H -0.527 3.283 1.139", "H -1.257 -2.353 1.981", "H -4.008 1.140 1.941", "H -4.009 1.039 0.397", "H 1.279 2.645 -1.793", "H 0.358 0.214 -3.395", "H 1.400 -0.629 1.642", "H 4.607 -0.122 -1.834", "H 0.551 2.401 -0.381", "H 1.894 -2.688 -0.434", "H 3.333 -2.752 -1.130", "H -2.362 -0.578 -1.227", "H -0.954 -0.048 -1.731", "H -1.684 0.697 4.221", "H -0.644 -2.256 0.515"], "intermediate 1": ["O -0.588 1.677 -1.590", "Y -1.682 0.189 -0.041", "O -1.553 -1.615 1.261", "O -3.242 1.316 0.927", "O 0.076 0.976 1.136", "Y 2.111 0.064 0.488", "O 1.922 1.741 -0.978", "O 1.006 -1.725 1.691", "O 1.826 -1.429 -1.157", "F 4.243 -0.053 0.519", "O 2.642 0.951 2.717", "O -3.367 -0.109 -1.784", "O -0.688 -1.373 -1.589", "H -0.707 1.528 -2.540", "H -0.011 -1.726 1.553", "H -1.018 -2.281 -1.518", "H -4.186 1.451 0.784", "H 2.535 1.788 -1.724", "H 1.303 -2.618 1.462", "H 0.127 1.943 1.127", "H 2.293 -1.251 -1.985", "H 0.425 1.725 -1.423", "H 3.452 0.683 3.179", "H 1.947 0.970 3.394", "H -4.081 0.542 -1.881", "H -3.099 -0.345 -2.686", "H 0.337 -1.431 -1.449", "H -2.022 -1.587 2.107"], "saddle 2": ["O -0.459 1.510 -1.542", "Y -1.569 0.193 0.134", "O -1.263 -1.483 1.578", "O -3.304 1.141 1.027", "O -0.105 1.367 1.349", "Y 2.421 -0.138 0.237", "O 2.078 1.624 -1.041", "O 1.266 -1.765 1.524", "O 1.836 -1.471 -1.433", "F 4.495 -0.395 0.384", "O 2.195 1.043 2.324", "O -3.190 -0.022 -1.703", "O -0.729 -1.536 -1.332", "H -0.575 1.263 -2.471", "H 1.436 -2.679 1.250", "H -0.985 -2.436 -1.081", "H -4.216 1.056 0.718", "H 2.330 2.505 -0.732", "H 0.232 -1.676 1.585", "H -0.032 2.281 1.036", "H 2.133 -1.256 -2.328", "H 0.550 1.595 -1.387", "H 2.225 0.514 3.135", "H 1.201 1.225 2.117", "H -3.828 0.695 -1.844", "H -2.862 -0.258 -2.585", "H 0.297 -1.545 -1.406", "H -1.576 -1.350 2.484"], "the products' complex": ["O -2.452 0.916 0.392", "Y -1.026 0.384 2.005", "O 1.076 -0.675 2.274", "O -1.949 0.694 3.912", "O 0.224 2.115 1.423", "Y 0.759 -0.710 -1.630", "O -1.093 0.797 -1.778", "O -0.923 -2.072 -1.105", "O 1.905 -1.598 0.062", "F 1.554 -2.018 -3.102", "O 1.616 1.262 -0.556", "O 1.354 0.766 -3.512", "O -1.504 -1.836 1.345", "H -3.283 0.428 0.305", "H 1.448 -1.076 1.386", "H 1.962 -2.563 0.096", "H -1.863 1.434 4.527", "H -0.892 1.709 -2.034", "H -1.735 -2.025 -1.627", "H -0.207 2.951 1.199", "H -1.047 -2.543 1.825", "H -1.674 0.857 -0.928", "H 1.074 1.637 0.235", "H 2.527 1.181 -0.237", "H 2.007 0.412 -4.136", "H 1.643 1.671 -3.315", "H -1.283 -1.978 0.334", "H 1.784 -0.123 2.638"]}, "run_times": ["search by a learned potential (OrbMol-v2) plus a model of solvation (28 atoms): 881 s on 32 vCPUs (AMD EPYC).", "convergence of saddles, with the descents to their ends, by B3LYP-D4 in C-PCM water, in PySCF, 5 runs (28 atoms): 837 to 1,155 s each on 16 vCPUs (AMD EPYC).", "relaxation of the lowest candidates by B3LYP-D4 in C-PCM water, in PySCF, 5 runs (28 atoms): 248 to 998 s each on 16 vCPUs (AMD EPYC, Intel Xeon).", "search by a learned potential (OrbMol-v2) plus a model of solvation, 7 runs (11 to 28 atoms): 95 to 1,811 s each on 16 vCPUs (AMD EPYC, Intel Xeon).", "vibrations by B3LYP-D4 in C-PCM water, in PySCF, 8 runs (28 atoms): 675 to 1,141 s each on 32 vCPUs (AMD EPYC, Intel Xeon).", "def2-TZVPD single points in PySCF, in four functionals in SMD water, and in ωB97M-V also in C-PCM and a vacuum, 10 runs (28 atoms): 683 to 887 s each on 8 vCPUs (AMD EPYC, Intel Xeon).", "relaxation of the lowest candidates by B3LYP-D4 in C-PCM water, in PySCF, 2 runs (17 atoms): 325 to 473 s each on 8 vCPUs (AMD EPYC, Intel Xeon).", "vibrations by B3LYP-D4 in C-PCM water, in PySCF, 2 runs (17 atoms): 395 to 551 s each on 16 vCPUs (AMD EPYC).", "def2-TZVPD single points in PySCF, in four functionals in SMD water, and in ωB97M-V also in C-PCM and a vacuum, 7 runs (2 to 17 atoms): 11 to 575 s each on 4 vCPUs (AMD EPYC, Intel Xeon).", "relaxation of the lowest candidates by B3LYP-D4 in C-PCM water, in PySCF, 8 runs (2 to 11 atoms): 12 to 180 s each on 4 vCPUs (AMD EPYC, Intel Xeon).", "vibrations by B3LYP-D4 in C-PCM water, in PySCF, 5 runs (2 to 11 atoms): 7 to 194 s each on 4 vCPUs (AMD EPYC, Intel Xeon).", "search by a learned potential (OrbMol-v2) plus a model of solvation, 3 runs (2 to 10 atoms): 11 to 288 s each on 4 vCPUs (AMD EPYC)."]}